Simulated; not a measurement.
{"formula": "BiCdNpO6", "space_group": "P-31c", "property": "effective masses", "method": {"name": "r²SCAN without spin–orbit coupling or phonons, as the bare bands' conductivity masses, averaged over each edge's carriers at 300 K", "program": "The DFT code and BoltzTraP2 26.3.1"}, "notes": ["A carrier's mass is the harmonic mean over directions.", "The distance to the next band is the least at one k-point, among the states within 0.1 eV of the edge.", "Values are capped at 50 mₑ. A heavier mass is only rough, and the interpolation's noise can make it far too light.", "In reality an actinide's 5f bands are much changed by spin–orbit coupling and by correlation, which are left out, so the figures for any edge that is made of them are only a rough guide.", "Coordinates of k are in the reciprocal axes of the conventional cell.", "The remaining notes are on the crystal's structure and ground state.", "Where empty 5f levels set the gap, that in r²SCAN can be far narrower than a hybrid functional's, and we haven't tested it against measurement.", "With spin–orbit coupling a gap in r²SCAN is usually too narrow, so it needn't be nearer the real one than the gap without."], "caution": "Some of these results are doubtful; see the notes after them.", "values": {"electron_mass_mₑ": "over 50", "electron_masses_by_direction_mₑ": {"in the ab plane": "over 50", "along c": "over 50"}, "electron_density_of_states_mass_mₑ": 48, "effective_density_of_conduction_states_at_300_K_per_cm3": 8.4e+21, "conduction_bottom_at": "Γ", "distance_to_the_next_conduction_band_eV": 0.0, "hole_mass_mₑ": 1.8, "hole_masses_by_direction_mₑ": {"in the ab plane": 3.1, "along c": 0.95}, "hole_density_of_states_mass_mₑ": 5.4, "effective_density_of_valence_states_at_300_K_per_cm3": 3.1e+20, "valence_top_at": "near k = (0.33, 0.33, 0.02)", "distance_to_the_next_valence_band_eV": 0.4}, "structure": {"cell": {"a": 5.622, "c": 9.783}, "sites": [["Bi", "2b", 0, 0, 0], ["Cd", "2c", "1/3", "2/3", 0.25], ["Np", "2d", "2/3", "1/3", 0.25], ["O", "12i", 0.038, 0.3659, 0.6341]], "relaxed_in": "r²SCAN", "starting_structure": "a calculated one from the Alexandria database"}, "ground_state": {"method": "r²SCAN", "program": "dft", "energy_above_hull_meV_per_atom": 103, "magnetic_order": "none"}, "notes_on_the_results": {"notes": ["Electrons, whose edge lies at Γ: 490 mₑ in the ab plane and 2000 along c, with a harmonic mean of 660. Their density-of-states mass, with all bands and valleys, is 48.1 mₑ. At the edge's own wavevector, the next band lies 0.01 eV higher. Among the states within 0.1 eV of the edge, that vertical distance falls to zero.", "HSE06 puts the valence top at M, so the holes' masses may differ from these.", "The gap of these bands, 0.54 eV, is well under HSE06's with spin–orbit coupling, 1.72, so their edges may be other states than the real ones, or have other shapes."], "on_the_method": {"known_error": "We have no test on bands as narrow as its electrons', whose masses depend strongly on the functional, and whose real carriers often hop as small polarons."}}, "run_times": {"this_property": ["r²SCAN single point with band energies, 5 runs (18 atoms, 144 k-points): from 11 s (bands at 197 k-points) to 17 s (bands at 320 k-points) on 16 vCPUs, summing to 70 s.", "r²SCAN single point with band energies (18 atoms, 144 k-points, bands at 1 k-point): 34 s on 4 vCPUs (Intel Xeon).", "BoltzTraP2, band interpolation and Boltzmann transport (18 atoms, 4 bands, 374 irreducible k-points): 5 s on 4 vCPUs (AMD EPYC).", "Together these used 21 vCPU-minutes."]}}